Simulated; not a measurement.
{"formula": "Fe3O4", "space_group": "Imma", "property": "electric field gradients and quadrupole couplings", "method": {"name": "r²SCAN+U (U = 2.5 eV on Fe)", "program": "dft", "known_error": "In our tests on 74 crystals, none a known magnet or with a U, 83 quadrupole couplings lay typically 10% from the measured ones, but small ones can be far off, and in four salts with nearly degenerate d orbitals Fe's Mössbauer splittings were mostly 1.6 to 3 times too large."}, "notes": ["The gradients are for atoms at rest. Vzz is the tensor's principal value of largest size. A coupling is the size of eQVzz/h, for the isotope's tabulated quadrupole moment Q (Stone, IAEA, INDC(NDS)-0833, 2021). A site's number counts its element's sites in the structure's order.", "The gradients are those of the magnetic state, whose order, uneven filling of the orbitals or slight distortion can give a site a gradient or an asymmetry that the structure's symmetry forbids. Where it makes a site's atoms differ, the largest is given. An NQR line leaves out the hyperfine field of that order, which would split it.", "The remaining notes are on the crystal's structure and ground state.", "In our tests on oxides, the gap in r²SCAN with a U missed measured ones by 0.5 eV on average, and was about as often too wide as too narrow.", "r²SCAN+U can choose the wrong magnetic order, or give one to a crystal that really has none."], "caution": "The crystal's structure or ground state is in some doubt; see the notes after the results.", "values": {"sites": {"Fe1": {"Vzz_1e21_V_per_m2": -2.47, "asymmetry": 0.06}, "Fe2": {"Vzz_1e21_V_per_m2": 17.9, "asymmetry": 0.21}, "Fe3": {"Vzz_1e21_V_per_m2": 0.6, "asymmetry": 0.64}, "O1": {"Vzz_1e21_V_per_m2": 3.35, "asymmetry": 0.28, "Vzz_axis": "towards a neighbouring Fe", "isotope": "17O", "quadrupole_coupling_size_MHz": 2.07, "highest_NQR_line_MHz": 0.613}, "O2": {"Vzz_1e21_V_per_m2": 3.18, "asymmetry": 0.79, "Vzz_axis": "towards a neighbouring Fe", "isotope": "17O", "quadrupole_coupling_size_MHz": 1.97, "highest_NQR_line_MHz": 0.538}}}, "structure": {"cell": {"a": 5.914, "b": 5.979, "c": 8.506}, "sites": [["Fe", "4a", 0, 0, 0], ["Fe", "4c", 0.25, 0.25, 0.25], ["Fe", "4e", 0, 0.25, 0.6309], ["O", "8h", 0, 0.0041, 0.2382], ["O", "8i", 0.2358, 0.25, 0.9982]], "relaxed_in": "r²SCAN+U (U = 2.5 eV on Fe)", "starting_structure": "a calculated one from the Materials Project"}, "ground_state": {"method": "r²SCAN+U", "program": "dft", "energy_above_hull_meV_per_atom": 0, "magnetic_order": "ferrimagnetic"}, "notes_on_the_results": {"notes": ["By Löwdin's projections, O1's p orbital along the axis of Vzz holds 1.69 electrons, and the two across it 1.77 each on average; O2's p orbital along the axis of Vzz holds 1.70 electrons, and the two across it 1.77 each on average. These counts move charge from anions to cations, so they compare only between sites with like neighbours, and to about 0.03 electron. So small an imbalance says little about the gradient.", "The remaining notes are on the crystal's structure and ground state.", "The electrons with a U may settle in several states, and this is the lowest that a search found in this cell."]}, "run_times": {"this_property": ["r²SCAN+U single point with electric field gradients (14 atoms, 245 k-points, spin-polarised): 24 s on 16 vCPUs (Intel Xeon).", "r²SCAN+U single point (14 atoms, 245 k-points, spin-polarised): 22 s on 16 vCPUs (Intel Xeon).", "Together these used 12 vCPU-minutes."]}}